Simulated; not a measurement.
{"formula": "CaLa2Cu2O7", "space_group": "I4/mmm", "property": "electric field gradients and quadrupole couplings", "method": {"name": "r²SCAN", "program": "dft", "known_error": "In our tests on 74 crystals, none a known magnet or with a U, 83 quadrupole couplings lay typically 10% from the measured ones, but small ones can be far off, and in four salts with nearly degenerate d orbitals Fe's Mössbauer splittings were mostly 1.6 to 3 times too large."}, "notes": ["The gradients are for atoms at rest. Vzz is the tensor's principal value of largest size. A coupling is the size of eQVzz/h, for the isotope's tabulated quadrupole moment Q (Stone, IAEA, INDC(NDS)-0833, 2021). A site's number counts its element's sites in the structure's order.", "The gradients are those of the magnetic state, whose order, uneven filling of the orbitals or slight distortion can give a site a gradient or an asymmetry that the structure's symmetry forbids. Where it makes a site's atoms differ, the largest is given. An NQR line leaves out the hyperfine field of that order, which would split it.", "The remaining notes are on the crystal's structure and ground state.", "r²SCAN can choose the wrong magnetic order, or give one to a crystal that really has none."], "caution": "The crystal's structure or ground state is in some doubt; see the notes after the results.", "values": {"sites": {"Ca": {"Vzz_1e21_V_per_m2": 1.23, "asymmetry": 0.0, "isotope": "43Ca", "quadrupole_coupling_size_MHz": 1.21, "highest_NQR_line_MHz": 0.26}, "La": {"Vzz_1e21_V_per_m2": -12.4, "asymmetry": 0.0, "isotope": "139La", "quadrupole_coupling_size_MHz": 61.6, "highest_NQR_line_MHz": 13.2}, "Cu": {"Vzz_1e21_V_per_m2": 2.33, "asymmetry": 0.02, "Vzz_axis": "along c (towards a neighbouring O)", "isotope": "63Cu", "quadrupole_coupling_size_MHz": 12.4, "highest_NQR_line_MHz": 6.19}, "O1": {"Vzz_1e21_V_per_m2": 19.5, "asymmetry": 0.0, "isotope": "17O", "quadrupole_coupling_size_MHz": 12.1, "highest_NQR_line_MHz": 3.63}, "O2": {"Vzz_1e21_V_per_m2": 2.32, "asymmetry": 0.0, "isotope": "17O", "quadrupole_coupling_size_MHz": 1.43, "highest_NQR_line_MHz": 0.43}, "O3": {"Vzz_1e21_V_per_m2": 12.3, "asymmetry": 0.06, "isotope": "17O", "quadrupole_coupling_size_MHz": 7.62, "highest_NQR_line_MHz": 2.29}}}, "structure": {"cell": {"a": 3.813, "c": 20.207}, "sites": [["Ca", "2a", 0, 0, 0], ["La", "4e", 0, 0, 0.1781], ["Cu", "4e", 0, 0, 0.4063], ["O", "2b", 0, 0, 0.5], ["O", "4e", 0, 0, 0.2977], ["O", "8g", 0, 0.5, 0.0979]], "relaxed_in": "r²SCAN", "starting_structure": "a calculated one from the Alexandria database"}, "ground_state": {"method": "r²SCAN", "program": "dft", "energy_above_hull_meV_per_atom": 70, "magnetic_order": "antiferromagnetic"}, "notes_on_the_results": {"notes": ["By Löwdin's projections, Cu's d orbitals hold 9.07 electrons, and dxy + dx²−y² − (dxz + dyz)/2 − dz² is −0.05, with z along the axis of Vzz. These counts move charge from anions to cations, so they compare only between sites with like neighbours, and to about 0.03 electron. A positive imbalance makes Vzz more positive, but uneven p orbitals, which aren't counted, often outweigh it.", "The remaining notes are on the crystal's structure and ground state.", "Without a U, the gap in r²SCAN of a compound with moments on an open d shell can be several times too narrow."]}, "run_times": {"this_property": ["r²SCAN single point with electric field gradients (24 atoms, 189 k-points, spin-polarised): 29 s on 16 vCPUs (AMD EPYC).", "r²SCAN single point (24 atoms, 189 k-points, spin-polarised): 35 s on 16 vCPUs (AMD EPYC).", "Together these used 17 vCPU-minutes."]}}